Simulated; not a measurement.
{"property": "capture of carriers at a defect's level", "host": "4H-SiC", "formula": "SiC", "space_group": "P6_3mc", "defect": "an interstitial N next to an interstitial O", "symbol": "N_i–O_i", "level": "(+1/0)", "method": "Every value is calculated by DFT, and not measured, in our plane-wave PAW DFT code. Each is under its method's name: the screened hybrid HSE06; DD-r²SCAN, which is r²SCAN with a share of 1/ε∞ = 0.151 of unscreened exact exchange; the middle-range hybrid HISS; or plain r²SCAN, whose gap is too narrow. The cell has 160 sites, on r²SCAN's lattice, with a shifted 2×2×2 k-mesh and smooth cutoffs centred on 510 eV (HSE06 and HISS) and 540 eV (DD-r²SCAN and r²SCAN). Each charge's start came from a search of many sites, shapes and spins in r²SCAN and HSE06, on an earlier build. HSE06 relaxed those starts. To find two states that a downhill path joins, one charge's structure is then given the other charge and relaxed. Each method relaxed both states at those spins, and followed each along the line through the minima, with closed shells kept unpolarised. Lower electronic states were searched for at both minima's structures, and not at the other points. The points take a looser SCF tolerance than the default, which moved a test's energy by under 0.2 meV. Where the carrier leaves its orbital on the defect, the difference of the two curves is extended as a straight line. Levels have Kumagai and Oba's correction (Phys. Rev. B 89, 195205), and count from that method's own band edges. The ions beyond the cell are added, as a second vibration that a point charge displaces, to the relaxation energies, Huang–Rhys factors, light, barriers and cross-sections. Cross-sections follow Alkauskas, Yan and Van de Walle (Phys. Rev. B 90, 075202), on each method's anharmonic curves. All take HSE06's electron–phonon coupling with the bands within 26 meV of the edge, uncorrected for the cell's charge, and a point charge's Sommerfeld factor at HSE06's harmonic mean mass. That analysis is by our own code. There is no spin–orbit coupling, dispersion term, vibrational entropy or narrowing of the gap by vibrations.", "lab_check": {"result": "This kind missed most of the marks that were set before it was compared with measurements. Only its levels passed. The figures are HSE06's, mostly for Si, Ge and GaN, and no gate oxide or silicon nitride was checked.", "levels": "Passed in HSE06 and DD-r²SCAN, and missed in the other two. 55 of 57 were found, and missed by 0.13 eV on average (10% of the gap), and by up to 0.67. DD-r²SCAN's missed by 0.13, HISS's by 0.18 and r²SCAN's by 0.28. Differences within a host missed by 0.14 eV, which is 90% of their mean size, though those over 0.2 eV had the right sign in 93% of pairs. The only three in oxides (Ga₂O₃ and ZnO) were all about 0.4 eV too shallow (34 to 71% of their depth). HSE06's gaps of GaN and AlN are 8% too narrow, and the other hybrids' 5 to 16% too wide. Oxides' gaps may be further off.", "relaxation_energies": "Missed. 20 were too large by 0.17 eV on average (53% of the measured mean), as an offset and not a factor, and the other hybrids' were larger still. In GaN about 0.07 eV of that comes from how the measured ones are defined. Changes within a host were good to 28%, and those over 0.1 eV had the right sign in 96% of pairs. Ten phonon energies were 37% too low, largely as they leave out the ions beyond the cell.", "light": "Missed. All 16 energies were too low, by 0.45 eV on average (17%; DD-r²SCAN's missed by 12% and HISS's by 11%) and by up to 1.3 in ZnO, though changes over 0.2 eV within a host all had the right sign. Ten widths in GaN were within 11% on average, but their order was unreliable.", "cross_sections": "Missed badly. 30 of 44 got a value. The 16 that release under three times their relaxation energy were off by a median factor of 10, and by up to 10⁵. The other 14 were off by a median factor of about 6,000, and by up to 10¹⁰ or more, nearly all too low, as were all 7 at attractive centres.", "barriers": "Missed. The cross-sections' own had a value for only 11, which missed by 0.02 eV on average, or as much as their size. Of the 16 classical barriers on the curves, 8 were under 0.1 eV, and the rest were 0.12 to 2.3 eV. So a high barrier or a small cross-section here doesn't show that the real capture is slow."}, "known_error": "A random sample, of 69 levels of 25 defects, was repeated in HSE06 in a cell about twice as large, at one k-point. In gaps over 2 eV the levels moved by 0.3% of the gap on average, the relaxation energies by 1.5% of their mean and the barriers by 5% of theirs. In narrower gaps those were 1.3%, 7% and 27%, the last mostly in a few cases. Cross-sections typically moved under twofold, but at worst by over 10⁵ (in Ge). By the later, fuller set of those repeats, about one in nine distances between the minima, and one in seven Huang–Rhys factors, moved by 10% or more. Searching 26 crossings in all coordinates changed their barriers by about 20% of their mean, and lowered 5 by over 0.1 eV. In a small cell, VASP's HSE06 repeated 172 sums of the two relaxation energies to 0.3% of their mean in the wider gaps, and to 0.5% in the narrower. In one more it ended in another electronic state, and was 55% higher. A barrier that rests on an extended curve is rough. Searching 61 defects again, with three times the random moves, found a lower state at 7 of their 183 stable charges (4%).", "definitions": "Q is the mass-weighted distance along the straight line from the higher charge's minimum (x = 0) to the lower's (x = 1). A charge's relaxation energy is its energy at the other's structure above its own minimum. Its phonon energy is from the cell's curvature along Q about that minimum, and its Huang–Rhys factor counts the phonons in its relaxation. A barrier on the curves is the least classical energy at which the two states meet, with the carrier at its band's edge. Tunnelling or a crossing off the line can make a real activation energy far lower, and a repulsive centre's field adds to it. Marcus's is (released − λ)²/4λ, for the mean relaxation energy λ, where the two are within twofold. A capture is inverted if it releases more than the final charge's relaxation energy. Light's energies are vertical ones, between the level and that band's edge. They're given where they lie in the gap and both charges keep the carrier on the defect, and don't show that it glows. A width is at half height, for a Gaussian. It takes one vibration along the line for all those in the cell, and so is narrower than they would give wherever soft and stiff ones both take part. A cross-section is for direct capture by many phonons alone, into one final structure, and is the coefficient over √(3kT/m), with the density-of-states mass. It leaves out capture through excited or hydrogen-like states, other vibrations, Auger capture and light, so a real one can be far larger. The carrier is taken to be in its band, though many oxides trap holes by themselves. A host's atom between the sites, with an empty site beside it, has sometimes just swung aside by about 1 Å, with its bonds whole. A small v is a vacancy.", "notes_with_values_in_HSE06_unless_they_name_another_method": ["Some of these results are doubtful; see the notes after them."], "band_gap_eV": {"HSE06": 3.14, "DD-r²SCAN": 3.5, "HISS": 3.68, "r²SCAN": 2.61}, "level_above_valence_band_eV": {"HSE06": 3.05, "DD-r²SCAN": 3.19, "HISS": 3.51, "r²SCAN": 2.57}, "distance_between_the_minima_u½Å": {"HSE06": 1.36, "DD-r²SCAN": 1.48, "HISS": 1.53, "r²SCAN": 1.29}, "longest_move_of_an_atom_Å": {"HSE06": 0.21, "DD-r²SCAN": 0.24, "HISS": 0.25, "r²SCAN": 0.2}, "part_of_each_relaxation_energy_from_ions_beyond_the_cell_eV": 0.09, "states": [{"charge": 1, "net_spin_μB": 0, "structure_in_HSE06": "One N lies between the sites, with 2 C at 1.44 to 1.48 Å and 1 Si at 1.63 Å. One O lies 0.85 Å from a 4-fold site of C, with 1 C at 1.44 Å and 2 Si at 1.69 to 1.73 Å. Those two atoms are 2.12 Å apart. Of the host's other atoms, these have drawn apart: Si–C from 1.90 to 2.70 Å and Si–C from 1.89 to 2.89 Å.", "relaxation_energy_eV": {"HSE06": 0.64, "DD-r²SCAN": 0.82, "HISS": 0.9, "r²SCAN": 0.61}, "phonon_energy_meV": {"HSE06": 52, "DD-r²SCAN": 56, "HISS": 58, "r²SCAN": 54}, "Huang_Rhys_factor": {"HSE06": 11.0, "DD-r²SCAN": 14.0, "HISS": 15.0, "r²SCAN": 10.0}}, {"charge": 0, "net_spin_μB": 1, "structure_in_HSE06": "One N lies between the sites, with 2 C at 1.44 to 1.48 Å and 1 Si at 1.64 Å. One O lies 0.87 Å from a 4-fold site of C, with 1 C at 1.42 Å and 2 Si at 1.66 to 1.89 Å. Of the host's other atoms, these have drawn apart: Si–C from 1.90 to 2.63 Å and Si–C from 1.89 to 2.82 Å.", "relaxation_is_a_rough_one_from_an_extended_curve_in": "HSE06, DD-r²SCAN, HISS and r²SCAN", "relaxation_energy_eV": {"HSE06": 0.33, "DD-r²SCAN": 0.36, "HISS": 0.5, "r²SCAN": 0.32}, "phonon_energy_meV": {"HSE06": 32, "DD-r²SCAN": 40, "HISS": 40, "r²SCAN": 33}, "Huang_Rhys_factor": {"HSE06": 8.2, "DD-r²SCAN": 7.5, "HISS": 11.0, "r²SCAN": 7.7}}], "electron_capture": {"reaction": "N_i–O_i(+1) + e⁻ → N_i–O_i(0)", "centre": "attractive", "energy_released_eV": {"HSE06": 0.09, "DD-r²SCAN": 0.31, "HISS": 0.17, "r²SCAN": 0.04}, "barrier_rests_on_an_extended_curve_in": "HSE06, DD-r²SCAN, HISS and r²SCAN", "barrier_on_the_curves_eV": {"HSE06": 0.05, "DD-r²SCAN": 0.0, "HISS": 0.06, "r²SCAN": 0.07}, "Marcus's_barrier_eV": {"HSE06": 0.08, "HISS": 0.1, "r²SCAN": 0.1}, "absorbed_light_that_frees_the_carrier_eV": {"HSE06": 0.73, "DD-r²SCAN": 1.13, "HISS": 1.07, "r²SCAN": 0.65}, "doubts_on_the_cross_section": "A value over 1.2e-13 cm² passes what s-wave scattering allows at 300 K, so it only shows that the capture is very fast.", "direct_multiphonon_cross_section_at_300_K_cm²": {"HSE06": 6.6e-14, "DD-r²SCAN": 4.8e-13, "HISS": 4.9e-14, "r²SCAN": 2.3e-14}, "its_range_among_the_hybrids_in_decades": 1.0, "in_HSE06": {"coupling_eV_per_u½Å": 0.1, "coupling_taken_at": "N_i–O_i(0)", "Sommerfeld_factor_at_300_K": 9.5, "coefficient_at_300_K_cm³_per_s": 1.3e-06, "cross_section_cm²": {"150 K": 1.1e-13, "450 K": 5.1e-14}, "its_activation_energy_near_300_K_eV": -0.02}}, "hole_capture": {"reaction": "N_i–O_i(0) + h⁺ → N_i–O_i(+1)", "centre": "neutral", "energy_released_eV": {"HSE06": 3.05, "DD-r²SCAN": 3.19, "HISS": 3.51, "r²SCAN": 2.57}, "barrier_rests_on_an_extended_curve_in": "HSE06, HISS and r²SCAN", "Marcus's_barrier_eV": {"HSE06": "over 2.5", "HISS": "over 2.5", "r²SCAN": 2.36}, "emitted_light_eV": {"HSE06": 2.42, "DD-r²SCAN": 2.37, "HISS": 2.61, "r²SCAN": 1.96}, "its_width_at_0_K_eV": {"HSE06": 0.52, "DD-r²SCAN": 0.56, "HISS": 0.59, "r²SCAN": 0.52}, "doubts_on_the_cross_section": "In HSE06 the capture releases over three times its relaxation energy, where one vibration gives far too little, and other routes usually take over.", "direct_multiphonon_cross_section_at_300_K_cm²": {"HSE06": "under 1e-24", "DD-r²SCAN": "under 1e-24", "HISS": "under 1e-24", "r²SCAN": 1.4e-24}, "in_HSE06": {"coupling_eV_per_u½Å": 0.015, "coupling_taken_at": "N_i–O_i(0)", "Sommerfeld_factor_at_300_K": 1.0}}, "agreement_between_methods": {"the_level_lies": {"in the gap's upper half": "HSE06, DD-r²SCAN, HISS and r²SCAN"}, "the_lower_barrier_on_the_curves_is": {"the electron's": "HSE06, DD-r²SCAN, HISS and r²SCAN"}, "the_electron's_capture_is": {"not inverted": "HSE06, DD-r²SCAN, HISS and r²SCAN"}, "the_hole's_capture_is": {"inverted": "HSE06, DD-r²SCAN, HISS and r²SCAN"}, "range_of_λ_among_the_hybrids_as_percent_of_its_mean": 36}, "atoms_in_HSE06": {"orbital_that_takes_the_carrier": "By Löwdin's projections at x = 0.5 and one k-point, which can make like atoms differ, it has 22% on Si1 (mostly p), and 20% on the half of the atoms that is furthest from the defect.", "bonds_and_near_distances_that_change_most_Å_from_+1_to_0": ["Si1–O1 1.732 → 1.886", "Si1–C2 2.310 → 2.402", "Si5–C4 1.881 → 1.841", "Si6–C3 1.911 → 1.877", "Si7–C4 1.911 → 1.878", "Si4–C3 1.879 → 1.849"], "columns": "atom | place at x = 0, in Å from the defect's middle | move to x = 1, in Å | moments at x = 0 and 1, in μB | Bader charges likewise", "nearest_atoms": ["O1 | 0.01 0.28 -1.02 | 0.01 -0.05 0.02 | 0.00 0.01 | -1.53 -1.52", "N1 | -0.01 -0.28 1.02 | 0.10 -0.01 0.01 | 0.00 0.02 | -1.61 -1.61", "C1 | 0.01 -0.75 2.38 | 0.00 0.01 0.02 | 0.00 0.01 | -1.65 -1.68", "C2 | 0.01 0.97 0.24 | 0.00 -0.04 -0.01 | 0.00 0.02 | -0.55 -0.55", "Si1 | 0.01 -1.28 -0.27 | 0.02 -0.16 0.13 | 0.00 0.23 | 3.05 2.74", "Si2 | 0.01 0.76 -2.64 | 0.00 -0.01 0.05 | 0.00 0.01 | 2.98 2.98", "Si3 | 0.01 0.98 2.98 | 0.00 0.01 0.00 | 0.00 0.01 | 2.89 2.88", "C3 | -1.62 -1.97 -0.52 | -0.04 0.03 -0.02 | 0.00 0.04 | -2.90 -2.97", "C4 | 1.63 -1.96 -0.52 | 0.05 0.00 -0.04 | 0.00 0.04 | -2.90 -2.97", "Si4 | -1.59 -1.89 -2.40 | 0.00 0.02 0.01 | 0.00 0.02 | 2.88 2.88", "Si5 | 1.61 -1.89 -2.40 | 0.01 0.01 0.00 | 0.00 0.02 | 2.88 2.88", "Si6 | -3.04 -0.95 0.24 | -0.01 0.00 -0.01 | 0.00 0.02 | 2.85 2.86", "Si7 | 3.06 -0.94 0.25 | 0.00 0.00 -0.01 | 0.00 0.02 | 2.85 2.85"]}, "curves_in_HSE06": {"columns": "x | Q in u½Å | the cell's energy in eV above its own minimum, of N_i–O_i(+1) | of N_i–O_i(0). Brackets mark a point that the curve leaves out, as one charge's electrons are changing their state there or before it, and a dash one that wasn't obtained.", "points": ["-1.84 | -2.51 | 2.634 | –", "-1.40 | -1.91 | 1.428 | –", "-0.96 | -1.30 | 0.624 | (0.773)", "-0.49 | -0.67 | 0.154 | (0.301)", "0.00 | 0.00 | 0.000 | (0.105)", "0.25 | 0.34 | 0.037 | (0.076)", "0.50 | 0.68 | 0.143 | 0.040", "0.75 | 1.02 | 0.315 | 0.012", "1.00 | 1.36 | 0.549 | 0.000", "1.90 | 2.59 | 1.865 | 0.280", "2.28 | 3.10 | 2.608 | 0.622", "2.82 | 3.84 | 3.879 | 1.416", "3.37 | 4.59 | (5.384) | 2.610"]}, "host_crystal": {"primitive_cell_Å": ["3.0779 0.0000 0.0000", "-1.5390 2.6655 0.0000", "0.0000 0.0000 10.0772"], "supercell_matrix": [[0, 4, 0], [2, -1, -1], [-5, -2, 0]], "nearest_image_Å": 12.3, "means_over_directions_in_r²SCAN": {"optical_permittivity": 6.64, "static_permittivity": 10.0, "mean_longitudinal_optical_phonon_meV": 121}, "masses_of_one_band_and_valley_in_HSE06": {"electron": {"density_of_states": 0.35, "harmonic_mean": 0.34}, "hole": {"density_of_states": 1.6, "harmonic_mean": 0.68}}}, "notes_on_the_results": {"notes_with_values_in_HSE06_unless_they_name_another_method": ["This N_i–O_i(0) lies 1.10 eV above the lowest that was found at that charge, and so is metastable. The level between the two charges' lowest states is at 1.95 eV from the valence band's edge.", "N_i–O_i(0) is never the lowest charge (a negative U), by at least 0.33 eV: +1 and -1 are equal at 1.62 eV from the valence band's edge."]}, "run_times": ["HSE06 relaxation and search for lower electronic states in our DFT code, 4 runs (162 atoms): 25 to 46 s each on one H100.", "HSE06 in our DFT code: both charges' relaxations, the points of both curves, and the searches for lower electronic states (162 atoms): 200 s on one H100.", "HSE06 relaxation of the perfect supercell, and band edges in the primitive cell, in our DFT code (160 atoms): 17 s on one H200.", "HSE06 electron–phonon couplings with the band edges in our DFT code (162 atoms): 105 s on one H100.", "DD-r²SCAN in our DFT code: both charges' relaxations, the points of both curves, and the searches for lower electronic states (162 atoms): 303 s on one H100.", "DD-r²SCAN relaxation of the perfect supercell, and band edges in the primitive cell, in our DFT code (160 atoms): 22 s on one H200.", "HISS in our DFT code: both charges' relaxations, the points of both curves, and the searches for lower electronic states (162 atoms): 242 s on one H100.", "HISS relaxation of the perfect supercell, and band edges in the primitive cell, in our DFT code (160 atoms): 24 s on one H200.", "r²SCAN in our DFT code: both charges' relaxations, the points of both curves, and the searches for lower electronic states (162 atoms): 1,488 s on 32 vCPUs (AMD EPYC 9755).", "r²SCAN relaxation of the perfect supercell, and band edges in the primitive cell, in our DFT code (160 atoms): 27 s on 32 vCPUs (AMD EPYC)."]}